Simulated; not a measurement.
{"material": "amorphous Hf₀.₇Y₀.₃O₁.₈₅ on GaN", "family": "amorphous insulators on GaN and silicon carbide", "design": {"channel": "GaN", "host": "Hf", "guest": "Y", "share": 0.3, "nitrogen": 0}, "what": "one cell of amorphous Hf₀.₇Y₀.₃O₁.₈₅", "formula": "Hf24Y10O63", "method": "Quenched from the melt with the learned potential PET-MAD, which also gave the vibrations, and relaxed with its cell in r²SCAN (our DFT code). The gap with vibrations is from one snapshot, so its difference from the gap at rest is noisy. A gap is at Γ. It passes over one filled level for every 20 anions, and up to as many empty ones that are spread over fewer than ten atoms. The optical permittivity is from r²SCAN in VASP.", "check_against_measurements": {"summary": "Barriers for holes were compared with 18 photoemission values from three groups, mostly of simple oxides on GaN. A change of insulator within one group's values was 0.63 eV off, against 1.03 eV for predicting no change, but among the metal oxides alone it was hardly better than predicting no change. Barriers for electrons failed the same check (1.6 eV off, no better than no change), and oxynitrides, the interface's own dipole and the other properties are unchecked.", "properties": {"barrier for holes": {"bar": "missed, with an error in a change of 0.63 eV, where 0.5 was allowed and predicting no change gives 1.03", "least_change_taken_as_resolved": "0.65 eV"}}, "failed": {"barrier for electrons": "an error in a change of 1.63 eV, against a bar of 0.50 and 1.60 for predicting no change"}}, "known_limit": "Against 12 measured cases on GaN and SiC, ten of this method's conduction edges were within about 0.8 eV, as often high as low. MgO's was about 3 eV too low, and that of an oxide of Al and Ti 1.5 eV too high. So a change in the barrier for electrons between insulators was no better than predicting none.", "caveats": ["By our own rule, a cell is partly crystallised if its cations' strongest Bragg peak is over half a perfect crystal's. Glassy ones have 0.15 to 0.4 of it, and some lie between.", "The hybrid's gaps of these glasses can miss those of real films by about 2 eV either way. Silica's is 9.9 eV against a measured 8.9 (Afanas'ev and Stesmans, 2000), and MgO's barriers on GaN are 2.3 eV for holes and 0.1 for electrons, against a measured 1.2 and 2.8 (Supardan and colleagues, 2019)."], "quench_ps": 13.8, "partly_crystallised": false, "density_g_cm3": 7.815, "optical_permittivity_zz": 3.999, "gap_ev": {"r2scan": 4.619, "hse06": 5.705, "dielectric_dependent_pbe0": 6.469, "dielectric_dependent_pbe0_with_vibrations": 6.214}, "cations": {"Hf": {"anions_around": 6.167, "median_bond_angstrom": 2.096}, "Y": {"anions_around": 6.6, "median_bond_angstrom": 2.29}}, "largest_force_left_ev_angstrom": 0.032, "structure_from_learned_potential": {"lattice_angstrom": [[10.972, 0.0, 0.0], [0.0, 10.972, 0.0], [0.0, 0.0, 10.972]], "sites_fractional": [["O", 0.4302, 0.69, 0.8142], ["O", 0.7627, 0.4854, 0.3107], ["O", 0.5715, 0.9963, 0.0722], ["O", 0.3399, 0.8363, 0.4757], ["Hf", 0.1668, 0.965, 0.837], ["O", 0.1961, 0.5414, 0.0646], ["O", 0.7766, 0.7379, 0.8289], ["Hf", 0.8422, 0.5703, 0.7547], ["Hf", 0.7129, 0.317, 0.2318], ["O", 0.7643, 0.5791, 0.5852], ["O", 0.9679, 0.0863, 0.4627], ["Hf", 0.3428, 0.0092, 0.5807], ["O", 0.3298, 0.9665, 0.9292], ["O", 0.059, 0.0992, 0.9025], ["O", 0.1394, 0.3373, 0.8196], ["Hf", 0.4988, 0.0607, 0.924], ["O", 0.249, 0.8784, 0.6909], ["O", 0.3476, 0.7435, 0.0628], ["Hf", 0.1451, 0.5028, 0.2464], ["Y", 0.5711, 0.8528, 0.4481], ["O", 0.0135, 0.8786, 0.772], ["O", 0.0542, 0.6262, 0.3581], ["Y", 0.3675, 0.4832, 0.4517], ["O", 0.6671, 0.9794, 0.3122], ["Y", 0.4938, 0.0629, 0.2496], ["Hf", 0.2017, 0.1986, 0.1282], ["Y", 0.5759, 0.2176, 0.5582], ["O", 0.6214, 0.9824, 0.8243], ["Hf", 0.8146, 0.5715, 0.1541], ["O", 0.8495, 0.8751, 0.5942], ["O", 0.1793, 0.5714, 0.8128], ["O", 0.9429, 0.6095, 0.9134], ["O", 0.1829, 0.4118, 0.4012], ["Hf", 0.0238, 0.9662, 0.603], ["Hf", 0.7167, 0.3156, 0.8651], ["Y", 0.4444, 0.3557, 0.058], ["Y", 0.138, 0.2366, 0.4877], ["O", 0.5167, 0.5378, 0.3066], ["Hf", 0.3127, 0.598, 0.9347], ["O", 0.0263, 0.3319, 0.6165], ["O", 0.4524, 0.084, 0.4517], ["Y", 0.8996, 0.705, 0.4832], ["Hf", 0.2516, 0.8947, 0.0942], ["Hf", 0.9371, 0.7935, 0.9342], ["Hf", 0.1344, 0.4868, 0.6585], ["O", 0.6793, 0.4969, 0.8255], ["O", 0.8811, 0.7374, 0.1087], ["O", 0.692, 0.2171, 0.7176], ["O", 0.1918, 0.0333, 0.4767], ["O", 0.544, 0.4059, 0.5117], ["O", 0.184, 0.8524, 0.261], ["O", 0.9035, 0.0884, 0.6916], ["O", 0.1216, 0.8375, 0.9729], ["O", 0.7172, 0.2433, 0.4028], ["O", 0.471, 0.5527, 0.0372], ["Hf", 0.4698, 0.6706, 0.1918], ["Hf", 0.0769, 0.9988, 0.3163], ["O", 0.2925, 0.6173, 0.2951], ["O", 0.9772, 0.4921, 0.1607], ["Y", 0.6051, 0.6596, 0.9077], ["O", 0.3229, 0.2101, 0.9671], ["O", 0.0534, 0.8432, 0.4661], ["O", 0.737, 0.4231, 0.0725], ["O", 0.4102, 0.1443, 0.7053], ["O", 0.1233, 0.178, 0.2965], ["O", 0.2827, 0.3627, 0.6167], ["O", 0.2809, 0.3518, 0.1825], ["O", 0.0935, 0.0268, 0.1248], ["O", 0.0468, 0.2694, 0.0645], ["O", 0.4846, 0.8339, 0.266], ["O", 0.5675, 0.2365, 0.9406], ["O", 0.5472, 0.2573, 0.2054], ["O", 0.3797, 0.4291, 0.8677], ["O", 0.8545, 0.9499, 0.9998], ["O", 0.4901, 0.8913, 0.6329], ["O", 0.6474, 0.6919, 0.1091], ["Hf", 0.312, 0.2835, 0.791], ["Hf", 0.8014, 0.0819, 0.3799], ["O", 0.6866, 0.0404, 0.5351], ["O", 0.8492, 0.2002, 0.9173], ["O", 0.9026, 0.9633, 0.2679], ["Hf", 0.6443, 0.5521, 0.4505], ["O", 0.8209, 0.1756, 0.1963], ["Hf", 0.7479, 0.9984, 0.6965], ["Hf", 0.199, 0.7391, 0.4053], ["Y", 0.7366, 0.8779, 0.1534], ["Hf", 0.991, 0.2264, 0.7749], ["O", 0.2501, 0.6184, 0.5614], ["O", 0.9905, 0.5994, 0.6397], ["O", 0.3208, 0.0526, 0.1654], ["O", 0.8957, 0.3953, 0.8114], ["Hf", 0.3824, 0.7424, 0.6446], ["O", 0.7182, 0.7209, 0.3857], ["O", 0.1467, 0.1028, 0.6919], ["Y", 0.047, 0.4528, 0.9666], ["Hf", 0.9364, 0.1097, 0.0526], ["O", 0.5051, 0.6565, 0.5304]]}, "structure_after_r2scan": {"lattice_angstrom": [[11.067, -0.157, 0.294], [-0.157, 10.84, 0.014], [0.294, 0.014, 10.959]], "sites_fractional": [["O", 0.4279, 0.6912, 0.809], ["O", 0.7531, 0.4986, 0.2975], ["O", 0.5704, 0.992, 0.0682], ["O", 0.341, 0.84, 0.4719], ["Hf", 0.1655, 0.9639, 0.8373], ["O", 0.1906, 0.546, 0.0671], ["O", 0.7856, 0.7325, 0.8283], ["Hf", 0.8374, 0.5678, 0.7527], ["Hf", 0.705, 0.3249, 0.232], ["O", 0.7623, 0.5694, 0.5849], ["O", 0.9633, 0.0802, 0.4584], ["Hf", 0.3378, 0.0171, 0.5856], ["O", 0.3287, 0.9597, 0.9186], ["O", 0.0547, 0.0965, 0.9004], ["O", 0.1344, 0.3385, 0.8211], ["Hf", 0.4983, 0.0534, 0.9231], ["O", 0.2353, 0.8728, 0.6859], ["O", 0.353, 0.744, 0.0628], ["Hf", 0.144, 0.4996, 0.2474], ["Y", 0.5712, 0.8617, 0.4525], ["O", 0.0123, 0.875, 0.7777], ["O", 0.0593, 0.619, 0.3648], ["Y", 0.3665, 0.481, 0.4511], ["O", 0.6667, 0.9937, 0.3108], ["Y", 0.4899, 0.0634, 0.2497], ["Hf", 0.2065, 0.1952, 0.1203], ["Y", 0.5822, 0.2215, 0.565], ["O", 0.6212, 0.9708, 0.8204], ["Hf", 0.8228, 0.5743, 0.1314], ["O", 0.8521, 0.8742, 0.5997], ["O", 0.1714, 0.575, 0.8204], ["O", 0.9131, 0.598, 0.9484], ["O", 0.1876, 0.4049, 0.3963], ["Hf", 0.0193, 0.9518, 0.6035], ["Hf", 0.7221, 0.316, 0.879], ["Y", 0.4477, 0.3539, 0.0498], ["Y", 0.1367, 0.234, 0.4891], ["O", 0.5158, 0.5402, 0.3076], ["Hf", 0.3127, 0.594, 0.9324], ["O", 0.026, 0.3301, 0.6214], ["O", 0.4529, 0.0913, 0.4533], ["Y", 0.8983, 0.697, 0.479], ["Hf", 0.2507, 0.8902, 0.0877], ["Hf", 0.9343, 0.7926, 0.9405], ["Hf", 0.1317, 0.4866, 0.6656], ["O", 0.6749, 0.4927, 0.8276], ["O", 0.8816, 0.7484, 0.1268], ["O", 0.71, 0.2093, 0.722], ["O", 0.1822, 0.031, 0.4877], ["O", 0.54, 0.4077, 0.5129], ["O", 0.1902, 0.8544, 0.2616], ["O", 0.9232, 0.0866, 0.6923], ["O", 0.1182, 0.8298, 0.9746], ["O", 0.7208, 0.2543, 0.4046], ["O", 0.4692, 0.5527, 0.0314], ["Hf", 0.4697, 0.6679, 0.1892], ["Hf", 0.0752, 0.9961, 0.315], ["O", 0.2947, 0.6183, 0.2931], ["O", 0.9748, 0.4885, 0.1682], ["Y", 0.6016, 0.6661, 0.9004], ["O", 0.3245, 0.2033, 0.959], ["O", 0.0484, 0.8392, 0.456], ["O", 0.733, 0.4111, 0.0618], ["O", 0.4289, 0.1544, 0.7025], ["O", 0.1377, 0.1701, 0.2972], ["O", 0.2776, 0.3654, 0.6155], ["O", 0.2816, 0.3541, 0.1705], ["O", 0.1008, 0.0237, 0.1188], ["O", 0.0519, 0.2652, 0.0686], ["O", 0.5054, 0.8295, 0.2636], ["O", 0.568, 0.2292, 0.9387], ["O", 0.542, 0.2589, 0.2051], ["O", 0.3685, 0.4266, 0.8665], ["O", 0.8513, 0.9463, 0.9992], ["O", 0.4754, 0.8992, 0.6354], ["O", 0.6492, 0.689, 0.0969], ["Hf", 0.3057, 0.2733, 0.7834], ["Hf", 0.8037, 0.0945, 0.3723], ["O", 0.6913, 0.0409, 0.5353], ["O", 0.851, 0.2005, 0.9292], ["O", 0.9055, 0.9864, 0.2477], ["Hf", 0.6407, 0.5587, 0.4498], ["O", 0.819, 0.1899, 0.1945], ["Hf", 0.7518, 0.0151, 0.6973], ["Hf", 0.2028, 0.7397, 0.4053], ["Y", 0.7226, 0.875, 0.1575], ["Hf", 0.9861, 0.2297, 0.7853], ["O", 0.2462, 0.6174, 0.5609], ["O", 0.9903, 0.6008, 0.6436], ["O", 0.3286, 0.05, 0.1526], ["O", 0.897, 0.3999, 0.8156], ["Hf", 0.3732, 0.7443, 0.6446], ["O", 0.7196, 0.7323, 0.3978], ["O", 0.1954, 0.1128, 0.7059], ["Y", 0.0456, 0.4527, 0.9733], ["Hf", 0.9379, 0.1037, 0.0634], ["O", 0.5011, 0.6612, 0.5311]]}, "run_times": ["r²SCAN and HSE06 on the channel's crystal in our DFT code (4 atoms): 11 s on 16 vCPUs (Intel Xeon).", "melt, quench and vibrations of the glass with PET-MAD, 6 runs (97 atoms): 1,533 to 2,542 s each on 4 vCPUs (AMD EPYC).", "r²SCAN relaxation of the glass in our DFT code, 6 runs (97 atoms): 140 to 791 s each on 16 vCPUs (AMD EPYC, Intel Xeon).", "levels of the glass in our DFT code, once with HSE06 and twice with dielectric-dependent PBE0, 6 runs (97 atoms): 467 to 721 s each on 16 vCPUs (AMD EPYC, Intel Xeon).", "melt and quench of the insulator on the channel with PET-MAD, 10 runs (291 atoms): 1,187 to 2,361 s each on 16 vCPUs (AMD EPYC, Intel Xeon).", "r²SCAN relaxation of the stack in our DFT code, 10 runs (381 atoms): 486 to 1,016 s each on 16 vCPUs (AMD EPYC, Intel Xeon)."]}